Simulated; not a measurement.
{"formula": "Ru5ZnSi4", "space_group": "P4/mmm", "property": "Mössbauer parameters", "of": {"nucleus": "99Ru"}, "method": {"name": "r²SCAN", "program": "dft", "known_error": "In our tests its isomer shifts missed 11 measured ones by 0.06 mm/s on average, of a range of 1.9."}, "notes": ["The parameters are for atoms at rest. Velocities are for the γ ray of 89.4 keV. The coupling is eQVzz, for the excited level's tabulated quadrupole moment Q of +231 mb (Stone, IAEA, INDC(NDS)-0833, 2021). A site's number counts its element's sites in the structure's order.", "The isomer shift is against Ru metal, from the density at the nucleus by a straight line that is fitted to the measured shifts of 11 sites. Four of those are complex ions, which we calculated in salts of our own choice. We haven't compared this nucleus's calculated couplings with measured ones."], "values": {"sites": {"Ru1": {"isomer_shift_mm_per_s": -0.44, "quadrupole_coupling_mm_per_s": -0.14, "Vzz_1e21_V_per_m2": -1.8, "asymmetry": 0, "Vzz_axis": "along c"}, "Ru2": {"isomer_shift_mm_per_s": -0.45, "quadrupole_coupling_mm_per_s": -0.12, "Vzz_1e21_V_per_m2": -1.52, "asymmetry": 0, "Vzz_axis": "along c"}, "Ru3": {"isomer_shift_mm_per_s": -0.46, "quadrupole_coupling_mm_per_s": 0.26, "Vzz_1e21_V_per_m2": 3.37, "asymmetry": 0, "Vzz_axis": "along c"}}, "mean_isomer_shift_mm_per_s": -0.45}, "structure": {"cell": {"a": 2.914, "c": 14.791}, "sites": [["Ru", "1a", 0, 0, 0], ["Ru", "2g", 0, 0, 0.1945], ["Ru", "2g", 0, 0, 0.3877], ["Zn", "1d", 0.5, 0.5, 0.5], ["Si", "2h", 0.5, 0.5, 0.0999], ["Si", "2h", 0.5, 0.5, 0.3013]], "relaxed_in": "r²SCAN", "starting_structure": "a calculated one from the Open Quantum Materials Database"}, "ground_state": {"method": "r²SCAN", "program": "dft", "energy_above_hull_meV_per_atom": 5, "magnetic_order": "none"}, "notes_on_the_results": {"notes": ["By Löwdin's projections, Ru1's d orbitals hold 7.58 electrons, and dxy + dx²−y² − (dxz + dyz)/2 − dz² is +0.02, with z along the axis of Vzz; Ru2's d orbitals hold 7.59 electrons, and dxy + dx²−y² − (dxz + dyz)/2 − dz² is +0.01, with z along the axis of Vzz; Ru3's d orbitals hold 7.74 electrons, and dxy + dx²−y² − (dxz + dyz)/2 − dz² is −0.05, with z along the axis of Vzz. These counts move charge from anions to cations, so they compare only between sites with like neighbours, and to about 0.03 electron. A positive imbalance makes Vzz more positive, but uneven p orbitals, which aren't counted, often outweigh it."]}, "run_times": {"this_property": ["r²SCAN single point with electric field gradients (10 atoms, 3,136 k-points): 15 s on 16 vCPUs (AMD EPYC).", "r²SCAN single point with electric field gradients (10 atoms, 1,452 k-points): 28 s on 4 vCPUs (AMD EPYC).", "r²SCAN single point (10 atoms, 676 k-points): 24 s on 4 vCPUs (AMD EPYC).", "Together these used 7.5 vCPU-minutes."]}}